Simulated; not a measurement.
{"formula": "Co2InBr8", "space_group": "C2/m", "property": "electric field gradients and quadrupole couplings", "method": {"name": "r²SCAN+U+rVV10 (U = 2.3 eV on Co)", "program": "dft", "known_error": "In our tests on 74 crystals, none a known magnet or with a U, 83 quadrupole couplings lay typically 10% from the measured ones, but small ones can be far off, and in four salts with nearly degenerate d orbitals Fe's Mössbauer splittings were mostly 1.6 to 3 times too large."}, "notes": ["The gradients are for atoms at rest. Vzz is the tensor's principal value of largest size. A coupling is the size of eQVzz/h, for the isotope's tabulated quadrupole moment Q (Stone, IAEA, INDC(NDS)-0833, 2021). A site's number counts its element's sites in the structure's order.", "Spin–orbit coupling is left out, which can move the gradients at and beside In. In our tests it moved some heavy elements' by next to nothing, and Bi's in Bi₂Se₃ by over half.", "The gradients are those of the magnetic state, whose order, uneven filling of the orbitals or slight distortion can give a site a gradient or an asymmetry that the structure's symmetry forbids. Where it makes a site's atoms differ, the largest is given. An NQR line leaves out the hyperfine field of that order, which would split it.", "The remaining notes are on the crystal's structure and ground state.", "In our tests on five chlorides and bromides, the gap in r²SCAN with a U was up to 1.5 eV too narrow.", "r²SCAN+U+rVV10 can choose the wrong magnetic order, or give one to a crystal that really has none."], "caution": "Some of these results are doubtful; see the notes after them.", "values": {"sites": {"Co": {"Vzz_1e21_V_per_m2": -3.59, "asymmetry": 0.95, "isotope": "59Co", "quadrupole_coupling_size_MHz": 36.5, "highest_NQR_line_MHz": 7.06}, "In": {"Vzz_1e21_V_per_m2": 7.79, "asymmetry": 0.3, "isotope": "115In", "quadrupole_coupling_size_MHz": 145, "highest_NQR_line_MHz": 24.1}, "Br1": {"Vzz_1e21_V_per_m2": 14.8, "asymmetry": 0.39, "Vzz_axis": "at 30° to its shortest bond (to Co)", "isotope": "79Br", "quadrupole_coupling_size_MHz": 110, "highest_NQR_line_MHz": 56.4}, "Br2": {"Vzz_1e21_V_per_m2": -25.0, "asymmetry": 0.14, "Vzz_axis": "at 88° to its shortest bond (to Co)", "isotope": "79Br", "quadrupole_coupling_size_MHz": 187, "highest_NQR_line_MHz": 93.6}, "Br3": {"Vzz_1e21_V_per_m2": -25.3, "asymmetry": 0.57, "isotope": "79Br", "quadrupole_coupling_size_MHz": 189, "highest_NQR_line_MHz": 99.2}}}, "structure": {"cell": {"a": 13.932, "b": 7.251, "c": 6.431, "beta": 92.6}, "sites": [["Co", "4i", 0.169, 0, 0.609], ["In", "2a", 0, 0, 0], ["Br", "4i", 0.1723, 0, 0.2376], ["Br", "4i", 0.3298, 0, 0.7265], ["Br", "8j", 0.0773, 0.2502, 0.756]], "relaxed_in": "r²SCAN+U+rVV10 (U = 2.3 eV on Co)", "starting_structure": "a calculated one from the Alexandria database"}, "ground_state": {"method": "r²SCAN+U+rVV10", "program": "dft", "energy_above_hull_meV_per_atom": 117, "magnetic_order": "antiferromagnetic"}, "notes_on_the_results": {"notes": ["By Löwdin's projections, Br1's p orbital along the axis of Vzz holds 1.70 electrons, and the two across it 1.83 each on average; Br2's p orbital along the axis of Vzz holds 1.95 electrons, and the two across it 1.73 each on average; Br3's p orbital along the axis of Vzz holds 1.93 electrons, and the two across it 1.72 each on average. These counts move charge from anions to cations, so they compare only between sites with like neighbours, and to about 0.03 electron. In our tests such counts followed large changes of a gradient, but not always those of about 10%.", "Where the asymmetry is near 1, Vzz's sign and axis say little.", "The remaining notes are on the crystal's structure and ground state.", "The crystal's relaxation moved far from the starting structure.", "In its magnetic order, a distortion strains the crystal by up to 0.7% and shifts atoms by up to 0.06 Å, which is averaged out in the structure that is given.", "The electrons with a U may settle in several states, and this is the lowest that a search found in this cell."]}, "run_times": {"this_property": ["r²SCAN+U+rVV10 single point with electric field gradients (22 atoms, 192 k-points, spin-polarised): 2.7 min on 16 vCPUs (Intel Xeon).", "r²SCAN+U+rVV10 single point (22 atoms, 192 k-points, spin-polarised): 2.8 min on 16 vCPUs (Intel Xeon).", "Together these used 87 vCPU-minutes."]}}